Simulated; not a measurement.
{"formula": "Cs2BeBr4", "space_group": "P2_1/m", "property": "refractive index and optical absorption", "method": {"name": "r²SCAN+rVV10 by independent particles, moved to HSE06's gap, without excitons, local fields, phonons or spin–orbit coupling", "program": "dft", "known_error": "In our tests on 54 crystals with direct gaps over 1.2 eV, it missed the refractive index measured below the gap by 3% on average, while Abbe numbers were about a quarter too high, and absorption near the edge was often only half the measured."}, "notes": ["The onsets rest on HSE06's gap, which is too narrow in such halides, and leave out excitons, which lower a real edge and so take back part of that error. In our tests on five, that gap lay from 1.5 eV under the measured edge of absorption to 0.3 above it.", "The remaining notes are on the crystal's structure and ground state.", "The gap of a halide in r²SCAN+rVV10 is typically 25 to 35% too narrow, by our tests."], "caution": "The crystal's structure or ground state is in some doubt; see the notes after the results.", "values": {"refractive_index_at_long_wavelengths": 1.72, "electronic_permittivity": 2.94, "refractive_index_at_589_nm": 1.74, "refractive_index_at_589_nm_by_polarisation": {"at 22° from a": 1.74, "along b": 1.74, "at 14° from c": 1.75}, "birefringence_at_long_wavelengths": 0.011, "birefringence_at_589_nm": 0.011, "abbe_number": 40, "onset_of_direct_absorption_at_1_per_μm_eV": 6.11, "onset_above_band_gap_eV": 0.41, "onset_of_direct_absorption_at_10_per_μm_eV": 6.76, "direct_absorption_at_589_nm_per_μm": 0, "efficiency_of_an_ideal_solar_cell_0.5_μm_thick_by_direct_absorption_percent": 0.0}, "structure": {"cell": {"a": 7.029, "b": 7.319, "c": 9.74, "beta": 98.59}, "sites": [["Cs", "2e", 0.1966, 0.25, 0.379], ["Cs", "2e", 0.6891, 0.25, 0.9718], ["Be", "2e", 0.1868, 0.25, 0.7694], ["Br", "2e", 0.1917, 0.25, 0.0004], ["Br", "2e", 0.8924, 0.25, 0.6603], ["Br", "4f", 0.3362, 0.0058, 0.7121]], "relaxed_in": "r²SCAN+rVV10", "starting_structure": "a calculated one from the Alexandria database"}, "ground_state": {"method": "r²SCAN+rVV10", "program": "dft", "energy_above_hull_meV_per_atom": 16, "magnetic_order": "none"}, "notes_on_the_results": {"notes": ["Every transition is moved up by 0.59 eV, which makes the least direct gap 5.75 eV, as in HSE06. The band gap in HSE06 is 5.70 eV, and without phonons nothing is absorbed between the two.", "The transition across r²SCAN+rVV10's least direct gap, at Γ, is allowed: its Kane energy 2|p|²/m is 1.02 eV, as a mean over polarisations.", "Direct absorption that is under 1 per μm, but can still matter in a thick piece, begins at the least direct gap of 5.75 eV.", "Some polarisation reaches 1 per μm at 5.83 eV, and at 6.19 eV all of them do, a spread of 0.36 eV. The first polarisation lies along b and the last at 32° from a, 90° apart.", "Up to 13 eV, the mean ε₂, smoothed by 0.1 eV, has peaks of 4.0 at 8.2 eV and 4.6 at 9.6 eV.", "The remaining notes are on the crystal's structure and ground state.", "The crystal lies 16 meV per atom above another structure of this formula, one built by analogy with a form of Cs₂ZnBr₄, in space group Pnma."]}, "run_times": {"this_property": ["HSE06 single point with band energies (14 atoms, 12 k-points, bands at 6 k-points): 18 s on 16 vCPUs (Intel Xeon).", "r²SCAN+rVV10 single point with independent-particle optics (14 atoms, 36 k-points, 133 bands, k·p interpolation between the k-points): 2.1 min on 4 vCPUs (Intel Xeon).", "r²SCAN+rVV10 single point with independent-particle optics (14 atoms, 36 k-points, 1 k-point for the optics, 46 empty bands): 49 s on 4 vCPUs (Intel Xeon).", "Together these used 16 vCPU-minutes."]}}